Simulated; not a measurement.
{"formula": "Ba2MgNpS5", "space_group": "Cmc2_1", "property": "magnetic ordering temperature, exchange couplings and magnons", "method": {"name": "r²SCAN linear response, with a classical Monte Carlo", "program": "The DFT code and UppASD 6.0.2", "known_error": "Our tests had too few crystals with such spins to give its error."}, "notes": ["These values belong to the calculated collinear order, which may well not be the real one, and another order would have others.", "The spins are turned slightly, with all the electrons free to relax, and the energy is mapped on E = −Σ J e·e over pairs of unit vectors, so a positive J favours parallel spins.", "The response is on a k-mesh of 24 points, with 372 empty bands and a smearing of 0.05 eV.", "The Curie–Weiss temperature is much rougher than an ordering temperature, and can have the wrong sign where couplings compete.", "With the same couplings, quantum spins S would have mean-field and Curie–Weiss temperatures (S + 1)/S times as large as these classical ones.", "The remaining notes are on the crystal's structure and ground state.", "A partly filled 5f shell has several states in r²SCAN, and a calculation can end in one that is up to 0.1 eV per atom above the lowest, with another gap and another ranking of the magnetic orders.", "The ground state's moments on neptunium are the spins alone, without the orbital moments that spin–orbit coupling brings. The real moments on neptunium, and their order, may be quite different, or they may vanish.", "r²SCAN puts the filled 5f levels of neptunium too high and the empty ones too low, so the real gap may be much wider than r²SCAN's.", "With spin–orbit coupling a gap in r²SCAN+rVV10 is usually too narrow, so it needn't be nearer the real one than the gap without.", "r²SCAN+rVV10 can choose the wrong magnetic order, or give one to a crystal that really has none."], "caution": "Some of these results are doubtful; see the notes after them.", "structure": {"cell": {"a": 4.181, "b": 17.652, "c": 12.855}, "sites": [["Ba", "4a", 0, 0.1063, 0], ["Ba", "4a", 0, 0.1284, 0.3753], ["Mg", "4a", 0, 0.4531, 0.2382], ["Np", "4a", 0, 0.2087, 0.6696], ["S", "4a", 0, 0.0568, 0.6406], ["S", "4a", 0, 0.2853, 0.0325], ["S", "4a", 0, 0.3112, 0.3074], ["S", "4a", 0, 0.3571, 0.6841], ["S", "4a", 0, 0.4961, 0.9084]], "relaxed_in": "r²SCAN+rVV10", "starting_structure": "a calculated one from the Alexandria database"}, "values": {"neel_temperature_K": null}, "ground_state": {"method": "r²SCAN+rVV10", "program": "dft", "energy_above_hull_meV_per_atom": 18, "magnetic_order": "antiferromagnetic"}, "notes_on_the_results": {"notes": ["Because of the f moments of Np, none of the figures below is given as a value.", "In this calculation it is an insulator. Its spins are Np 2.99 μB, with what they induce around them. Spin–orbit coupling is left out, and the functional describes the f moments of Np badly, so what follows may be far from the truth.", "The chief couplings in meV, each with the first atom's number of such neighbours and how their spins lie: Np–Np +2.86 (2 at 4.18 Å, opposed), +0.07 (4 at 6.91 Å, half opposed), −0.09 (4 at 9.07 Å, half opposed).", "All of one atom's couplings add up to: Np −5.88 meV. In such a sum each counts as positive where it favours this order. The model fades them out between 7 and 14 Å, and each sum is of the faded ones, though the chief couplings are given whole. In the model, parallel spins lie 5.6 meV per spin below this order, with the structure held.", "Cooled in UppASD, the model ends in another collinear order, 5.9 meV per spin below this order. In that state the Np–Np pairs at 4.18 Å that are opposed in this order have a mean cosine of +1.00, and the Np–Np pairs at 9.07 Å that are parallel in this order have a mean cosine of −1.00.", "In a classical Monte Carlo (UppASD) the cooled state orders at 7.6 K, against 23 K in mean field. That state isn't the collinear order that was calculated. Couplings from small turns may not hold so far from the calculated order, so they suggest only that turning some spins would lower it. In one direction its order has next to no stiffness, since its layers or chains are hardly coupled or since couplings cancel, and a lone layer or chain of such spins never quite orders. So the Monte Carlo's figure is only an estimate: the temperature at which the order spreads across the finite sample that was simulated, or across one of its layers. Whether and where the real crystal orders would depend on its anisotropy and on quantum fluctuations, which are left out. The Curie–Weiss temperature is +21 K for these classical spins.", "In our tests this response put near neighbours' couplings up to about 4 meV too far in favour of the order that it started from. With couplings as weak as these, that can decide whether the order is stable, and raise its temperature and its magnons' energies and speeds.", "The remaining notes are on the crystal's structure and ground state.", "The ground state's band edges weren't searched for again with spin–orbit coupling, so its gap with that may be too wide."]}, "run_times": {"this_property": ["r²SCAN single point (36 atoms, 20 k-points, spin-polarised, light settings): 5.3 min on 16 vCPUs (Intel Xeon).", "r²SCAN single point with exchange couplings (36 atoms, 24 k-points, spin-polarised): 21 min on 32 vCPUs (Intel Xeon).", "UppASD, classical Heisenberg Monte Carlo temperature scan with the model's ground state (4 spins and 104 couplings per cell, supercells of some thousands of spins): 27 s on 16 vCPUs (Intel Xeon).", "Together these used 13 vCPU-hours."]}}